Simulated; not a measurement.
{"series": "Knocking Co off bare Co(0001), from atom 48", "what_changes": "the kick's angle from the normal, at one azimuth", "about": "These values are gathered from the members' own records, and the series may have further members that aren't given here. A pair of members is compared in the methods that have both. The methods disagree on it if two put it in opposite orders, each by more than any stated margin, and it's otherwise too close to tell if one is within that margin. Signs are counted likewise. A percentage is null where the mean size is within the margin. Agreement between methods doesn't show that they're right.", "quantities": [{"quantity": "the least kick that takes it off, in eV", "methods_and_checks": ["Molecular dynamics in r²SCAN in VASP, on few k-points, with each threshold found to within 3%. Where surfaces are compared, each has one site, chosen for its few bonds to the host, and beside a foreign atom if any is. It needn't be the easiest site. A group's atoms all get the same velocity, and the threshold for a recoil of just one of them could be quite different. A sample was searched again in other functionals. Three thresholds in r²SCAN were checked against electron-beam damage. A threshold's largest part is the energy to free an atom, which was checked by 24 elements' cohesive energies, without zero-point or spin–orbit terms. In r²SCAN those are a mean of 0.36 eV (6%) off, and the differences between elements 0.51 eV (25%), of which 94% have the right sign. The three thresholds meet the marks that were set beforehand, but those differences miss theirs, of 20%, so a comparison between elemental solids is rough."], "members": [{"member": "0°", "r²SCAN": 6.41}, {"member": "25°", "note": "After a weaker kick it comes back while moving fast sideways, and might then bounce off.", "r²SCAN": 7.69}, {"member": "50°", "note": "It probably has to squeeze past another atom. After a weaker kick it comes back while moving fast sideways, and might then bounce off.", "r²SCAN": 8.29}]}, {"quantity": "the frozen removal energy, in eV", "methods_and_checks": ["In VASP, on few k-points. The energy to take the kicked atoms far away with every atom frozen, theirs and the slab's, as single points on the r²SCAN structure. The slab and the free atoms are each neutral, and each the lowest that a few starting spins led to. The other methods start from r²SCAN's electronic states, and only rVV10 has long-range dispersion. Nothing relaxes, so it's more than a desorption energy. It can't be measured."], "members": [{"member": "0°", "r²SCAN": 5.96, "r²SCAN+rVV10": 6.25, "PBEsol": 7.31, "RPBE": 5.46}, {"member": "25°", "r²SCAN": 5.96, "r²SCAN+rVV10": 6.25, "PBEsol": 7.31, "RPBE": 5.46}, {"member": "50°", "r²SCAN": 5.96, "r²SCAN+rVV10": 6.25, "PBEsol": 7.31, "RPBE": 5.46}], "agreement": {"margin": 0.1, "all methods": {"on_each_member's_sign": {"agree": 3, "disagree": 0}, "on_each_pair's_order": {"agree": 0, "disagree": 0, "too_close_to_tell": 3}}, "r²SCAN+rVV10 against r²SCAN": {"on_each_member's_sign": {"agree": 3, "disagree": 0}, "on_each_pair's_order": {"agree": 0, "disagree": 0, "too_close_to_tell": 3}, "mean_difference": 0.29, "mean_absolute_difference_as_percent_of_the_mean_size": 4.9, "mean_absolute_difference_in_changes_between_members_as_percent_of_their_mean_size": null}, "PBEsol against r²SCAN": {"on_each_member's_sign": {"agree": 3, "disagree": 0}, "on_each_pair's_order": {"agree": 0, "disagree": 0, "too_close_to_tell": 3}, "mean_difference": 1.35, "mean_absolute_difference_as_percent_of_the_mean_size": 22.7, "mean_absolute_difference_in_changes_between_members_as_percent_of_their_mean_size": null}, "RPBE against r²SCAN": {"on_each_member's_sign": {"agree": 3, "disagree": 0}, "on_each_pair's_order": {"agree": 0, "disagree": 0, "too_close_to_tell": 3}, "mean_difference": -0.5, "mean_absolute_difference_as_percent_of_the_mean_size": 8.4, "mean_absolute_difference_in_changes_between_members_as_percent_of_their_mean_size": null}}}]}